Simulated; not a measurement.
{"formula": "RbNpF5", "space_group": "C2/c", "property": "altermagnetism and spin splitting", "method": {"name": "r²SCAN+U (U = 1 eV on Np)", "program": "dft", "known_error": "Its classing of a given order agreed with a second analysis for all 137 antiferromagnets in our tests, and r²SCAN overstated the largest splitting by 40% in the one metal that we set against photoemission (Yang et al., arXiv:2405.12575)."}, "notes": ["These values belong to the calculated collinear order, which may well not be the real one, and another order would have others.", "The splittings leave out spin–orbit coupling, and are between each band and the same band of the other spin at its k-point. A mean splitting is over a mesh of 251 k-points that is skewed to keep off the planes where symmetry allows no splitting. Bands are paired in order of energy, which understates a splitting where they cross.", "The remaining notes are on the crystal's structure and ground state.", "The moments on neptunium are the spins alone, without the orbital moment, which opposes the spin and is usually as large or larger. The real moments on neptunium, and their order, may be quite different, or they may vanish.", "With spin–orbit coupling a gap in r²SCAN+U is usually too narrow, so it needn't be nearer the real one than the gap without.", "r²SCAN+U can choose the wrong magnetic order, or give one to a crystal that really has none."], "caution": "Some of these results are doubtful; see the notes after them.", "structure": {"cell": {"a": 10.71, "b": 7.8, "c": 9.037, "beta": 114.79}, "sites": [["Rb", "4e", 0, 0.4764, 0.25], ["Np", "4a", 0, 0, 0], ["F", "4e", 0, 0.0414, 0.25], ["F", "8f", 0.0055, 0.2737, 0.9806], ["F", "8f", 0.2172, 0.0086, 0.6087]], "relaxed_in": "r²SCAN+U (U = 1 eV on Np)", "starting_structure": "a calculated one from the Alexandria database"}, "values": {"is_altermagnet": true, "largest_spin_moment_within_a_sphere_μB": 2.53, "wave_type": "d", "mean_splitting_in_the_top_1_eV_of_filled_states_eV": 0.0, "mean_splitting_in_the_bottom_1_eV_of_empty_states_eV": 0.0, "largest_splitting_in_those_filled_states_eV": 0.001, "is_clearly_below_other_sorts_of_order": false, "best_other_order_less_best_altermagnet_meV_per_magnetic_atom": 0.0}, "ground_state": {"method": "r²SCAN+U", "program": "dft", "energy_above_hull_meV_per_atom": 80, "magnetic_order": "antiferromagnetic"}, "notes_on_the_results": {"notes": ["In the calculated order, spins are opposed in all of the Np–Np pairs at 4.52 Å. The real crystal's pattern can be another.", "It is an altermagnet, of d-wave type. No translation or inversion takes one spin's atoms to the other's, but a twofold rotation does. So the two spins' bands are split, with a sign that changes across two surfaces through Γ. Of the orders that were searched, the best that isn't an altermagnet lies within 0.5 meV per Np of it, which is too close to rank. That compares the best order of each sort on the structure and k-points of the search's rougher runs, and so leaves out what each gains by relaxing. The two oppose about the same shares of the near pairs of spins, so a list of orders by those shares may show them as one. An order that alternates from cell to cell is no altermagnet. For each of the 5 distinct ways to double the cell, the one that is most like this order was also run, with no atom moved from this order's own relaxed structure. The lowest of those, which alternates across the (100) planes, lies within 0.5 meV per Np of it, which is too close to rank. The energy that is given for the best other order counts the lowest of the doubled cells too."]}, "run_times": {"this_property": ["r²SCAN+U single point with band energies (14 atoms, 128 k-points, bands at 125 k-points, spin-polarised): 2.0 min on 16 vCPUs (Intel Xeon).", "r²SCAN+U single point, 6 runs (spin-polarised): from 42 s to 1.9 min (both of those: 28 atoms, 36 k-points) on 16 vCPUs (Intel Xeon), summing to 7.2 min.", "Together these used 2.4 vCPU-hours."]}}